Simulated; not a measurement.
{"formula": "C13H19N3O2", "space_group": "P2_1", "property": "orbital make-up of the electronic states", "method": {"name": "r²SCAN+rVV10, with Löwdin's projections of the states", "program": "our DFT code", "known_error": "In our tests on 61 crystals, our DFT code and VASP agreed within 0.05 eV on a centre and 1 point on a share nine times in ten, but another choice of orbitals often changes a share by 10 to 60% of itself, and typically moves a centre by 0.1 eV, or by 0.3 for an early metal's d and 0.7 for a metal's p."}, "notes": ["Our DFT code projects the states on free atoms' orbitals, made orthogonal by Löwdin's method, and our own script averages over energy, so counts and shares are approximate.", "A shell's centre is the mean energy of the middle 80% of its filled states, over all its element's atoms, and its marks are the means around their 10% and 90% points. Its count includes its share of the bonds, so a formally empty shell has one too.", "What a shell has below the lowest energy that is counted, as in the 2s bands of N, O and F, is left out, so its count can be short.", "Energies are from the valence-band top, and states are counted down to −12 eV. A shell may have gaps between its marks, so its centre is a mean and needn't be a level. Weight in a distant band can pull a mark far out, and the centre too.", "The shares of the highest filled and the lowest empty state are means over any states that are degenerate with them. Those within 0.3 eV can differ, since a flatter band nearby can outweigh that state.", "The rest of the states lies in shells that aren't named, such as most elements' outer s, or in no orbital, as between the atoms.", "The remaining notes are on the crystal's structure and ground state.", "In a crystal of molecules, the gap in r²SCAN+rVV10 was typically 35 to 45% narrower than by G₀W₀ in our tests."], "structure": {"cell": {"a": 6.093, "b": 11.367, "c": 9.276, "beta": 106.13}, "sites": [["C", "2a", 0.0134, 0, 0.2083], ["C", "2a", 0.0265, 0.2112, 0.1384], ["C", "2a", 0.0781, 0.0992, 0.1225], ["C", "2a", 0.1082, 0.1066, 0.62], ["C", "2a", 0.085, 0.7527, 0.746], ["C", "2a", 0.0871, 0.64, 0.3154], ["C", "2a", 0.1322, 0.6575, 0.6423], ["C", "2a", 0.1609, 0.5349, 0.7098], ["C", "2a", 0.3172, 0.6231, 0.4319], ["C", "2a", 0.3274, 0.6913, 0.5755], ["C", "2a", 0.3501, 0.437, 0.9255], ["C", "2a", 0.4415, 0.4801, 0.0855], ["C", "2a", 0.4703, 0.3276, 0.8922], ["H", "2a", 0.0706, 0.2792, 0.0693], ["H", "2a", 0.1089, 0.0114, 0.6025], ["H", "2a", 0.077, 0.5855, 0.2166], ["H", "2a", 0.0661, 0.7319, 0.2778], ["H", "2a", 0.1645, 0.9571, 0.2816], ["H", "2a", 0.1676, 0.0745, 0.0409], ["H", "2a", 0.1635, 0.4689, 0.6239], ["H", "2a", 0.2732, 0.1315, 0.6946], ["H", "2a", 0.236, 0.8058, 0.797], ["H", "2a", 0.3139, 0.7858, 0.5501], ["H", "2a", 0.3469, 0.5291, 0.4556], ["H", "2a", 0.3565, 0.5619, 0.0995], ["H", "2a", 0.3455, 0.8425, 0.0799], ["H", "2a", 0.3749, 0.996, 0.8892], ["H", "2a", 0.4071, 0.3066, 0.773], ["H", "2a", 0.411, 0.4149, 0.1642], ["H", "2a", 0.4385, 0.2532, 0.9584], ["H", "2a", 0.454, 0.6543, 0.3871], ["H", "2a", 0.4902, 0.6777, 0.6605], ["O", "2a", 0.1097, 0.4113, 0.8924], ["O", "2a", 0.3699, 0.5306, 0.8271], ["N", "2a", 0.088, 0.3298, 0.3603], ["N", "2a", 0.0876, 0.1634, 0.4762], ["N", "2a", 0.1744, 0.2731, 0.4784]], "relaxed_in": "r²SCAN+rVV10", "starting_structure": "a measured one from the Crystallography Open Database"}, "values": {"filled_shells": {"C 2p": {"electrons_per_atom": 2.8, "centre_eV": -4.97, "lower_mark_eV": -9.1, "upper_mark_eV": -1.8}, "H 1s": {"electrons_per_atom": 0.7, "centre_eV": -5.03, "lower_mark_eV": -9.3, "upper_mark_eV": -2.3}, "O 2p": {"electrons_per_atom": 4.5, "centre_eV": -3.86, "lower_mark_eV": -9.1, "upper_mark_eV": -0.8}, "N 2p": {"electrons_per_atom": 3.2, "centre_eV": -4.2, "lower_mark_eV": -9.8, "upper_mark_eV": -0.2}}, "shares_within_0.3_eV_of_the_valence_band_top_percent": {"N 2p": 65, "C 2p": 23, "H 1s": 6, "O 2p": 2, "the rest": 4}, "shares_within_0.3_eV_of_the_conduction_band_bottom_percent": {"N 2p": 75, "C 2p": 15, "H 1s": 3, "the rest": 7}, "shares_of_the_highest_filled_state_percent": {"N 2p": 67, "C 2p": 23, "H 1s": 6, "the rest": 4}, "shares_of_the_lowest_empty_state_percent": {"N 2p": 75, "C 2p": 16, "H 1s": 3, "the rest": 6}}, "ground_state": {"method": "r²SCAN+rVV10", "program": "our DFT code", "energy_above_hull_meV_per_atom": 222, "magnetic_order": "none"}, "notes_on_the_results": {"notes": ["The remaining notes are on the crystal's structure and ground state.", "Its volume ends 6% smaller than in the measured structure from which it began. The calculation leaves out thermal and zero-point expansion."]}, "run_times": {"this_property": ["Our DFT code, r²SCAN+rVV10 single point with density of states (74 atoms, 45 k-points, 350-point k-mesh for the density of states): 7.1 min on 16 vCPUs (Intel Xeon)."]}}